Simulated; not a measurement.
{"formula": "TlBiVCl6", "space_group": "P-31c", "property": "magnetic ground state among collinear orders", "method": {"name": "r²SCAN+U+rVV10 (U = 1 eV on V)", "program": "dft", "known_error": "On oxides and halides with a U in our tests, it told rightly whether a magnet has a net moment or is an antiferromagnet in 158 of 184, missed measured ordered moments by 0.3 μB on average, and gave an order to 10 of 11 that really have none. Its competing phases and elements may have used any of our builds. Put on one zero, their energies agreed within 0.13 meV per atom in nine of ten, but about one magnetic run in fifty ended in another state."}, "notes": ["The moments are spins alone, and a site's is that within a sphere whose radius is about 0.4 of its atom's shortest bond.", "The values with spin–orbit coupling rest on a further run, with no atom moved and the spins started along c. All the others leave it out.", "In our tests on five chlorides and bromides, the gap in r²SCAN with a U was up to 1.5 eV too narrow.", "With spin–orbit coupling a gap in r²SCAN+U+rVV10 is usually too narrow, so it needn't be nearer the real one than the gap without.", "The nearest spins form triangles, whose three spins can't all be opposed. So a non-collinear order, which this search leaves out, may be lower."], "caution": "Some of these results are doubtful; see the notes after them.", "values": {"magnetic_order": "antiferromagnetic", "kind_of_order_is_decided_in_this_method": false, "net_moment_μB_per_formula_unit": 0.0, "site_moments_μB": {"V": [2.5, -2.5]}, "with_spin_orbit": {"sizes_of_spin_moments_μB": {"V": 2.49}}, "without_it_on_the_same_k_points": {"sizes_of_spin_moments_μB": {"V": 2.5}}, "list_of_orders": [{"order": "the ground state's order (spins opposed in 2/3 of the V–V pairs at 6.80 Å and 2/3 at 7.79 Å)", "energy_meV_per_magnetic_atom": -0.4}, {"order": "spins opposed in 2/3 of the V–V pairs at 6.80 Å and 1/3 at 7.79 Å", "energy_meV_per_magnetic_atom": -0.3}, {"order": "spins opposed in 2/3 of the V–V pairs at 6.80 Å and half at 7.79 Å", "energy_meV_per_magnetic_atom": -0.3}, {"order": "spins opposed in none of the V–V pairs at 6.80 Å and all at 7.79 Å", "energy_meV_per_magnetic_atom": -0.1}, {"order": "parallel spins", "energy_meV_per_magnetic_atom": 0}]}, "structure": {"cell": {"a": 6.795, "c": 13.451}, "sites": [["Tl", "2b", 0, 0, 0], ["Bi", "2c", "1/3", "2/3", 0.25], ["V", "2d", "2/3", "1/3", 0.25], ["Cl", "12i", 0.0241, 0.3826, 0.6398]], "relaxed_in": "r²SCAN+U+rVV10 (U = 1 eV on V)", "starting_structure": "a calculated one from the Alexandria database"}, "ground_state": {"method": "r²SCAN+U+rVV10", "program": "dft", "energy_above_hull_meV_per_atom": 40}, "notes_on_the_results": {"notes": ["By their coarse meshes of k-points, the list's energies can be several meV off.", "The lowest orders that were compared lie within 1 meV per magnetic atom of each other, so in this method the crystal would order only below about 10 K, if at all, unless other pairs of spins couple more strongly.", "The magnetic order is undecided, since the lowest states are too close to rank with confidence. One of them has a net moment of 3.0 μB per formula unit, and the values are for another. Spins are opposed in 2/3 of the V–V pairs at 6.80 Å and in 2/3 at 7.79 Å. The spins form alternating (110) layers, 3.4 Å apart. With its spins parallel, the net moment is 3.00 μB per formula unit, which counts the spin outside the spheres too.", "This is the lowest state found from seven collinear starts. The list's distances and energies, per V, are from rougher runs with fewer k-points, on the structure relaxed from parallel spins. With the full k-points, and relaxed only where that promised a gain, this state lies 0.4 meV per V below parallel spins. Relaxing this order promised next to no gain, so its structure is the one to which the parallel start relaxed. The gap depends on the order: in r²SCAN+U+rVV10 and on the same k-points, another state, with a net moment of 3.0 μB per formula unit, has a gap that is 0.06 eV narrower. In the rougher runs, an opposed order at −0.3 meV per V has a gap in r²SCAN+U+rVV10 that is 0.11 eV wider than parallel spins'. The list leaves out further states, from −0.1 up.", "The ground state's band edges weren't searched for again with spin–orbit coupling, so its gap with that may be too wide."]}}